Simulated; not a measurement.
{"series": "The ions of WOₙ(OMe)2, in the gas", "what_changes": "the number of O ligands, n", "about": "These values are gathered from the members' own records, and the series may have further members that aren't given here. A pair of members is compared in the methods that have both. The methods disagree on it if two put it in opposite orders, each by more than any stated margin, and it's otherwise too close to tell if one is within that margin. Signs are counted likewise. A percentage is null where the mean size is within the margin. Agreement between methods doesn't show that they're right.", "quantities": [{"quantity": "the vertical ionisation energy, in eV", "methods_and_checks": ["Single points in PySCF, in a triple-zeta basis with diffuse functions (quadruple zeta for CCSD(T)), on ωB97X-D3(BJ) structures, with a shared spin–orbit shift and, unless the value is vertical, zero-point energy. A member may never have been made. The check that follows covers only the members that are marked as within it. On 24 measured vertical ionisation energies of transition metals' compounds (d⁰ and d¹⁰ halides and oxides, metallocenes and two carbonyls), ωB97M-V is off by a mean of 0.22 eV (2.3%), which passes the limit of 5% that was set beforehand, as do its trends."], "members": [{"member": "W(OMe)2", "note": "The methods disagree on the spin of W(OMe)2: the singlet is lower in r²SCAN-D4, by up to 0.12 eV. The relaxed W(OMe)2 is taken as the triplet in every method.", "ωB97M-V": 6.81, "PBE0-D3(BJ)": 6.38, "r²SCAN-D4": 6.14, "B2GP-PLYP-D3(BJ)": 6.56, "CCSD(T)": 6.57}, {"member": "WO(OMe)2", "ωB97M-V": 7.52, "PBE0-D3(BJ)": 7.28, "r²SCAN-D4": 7.13, "B2GP-PLYP-D3(BJ)": 7.29, "CCSD(T)": 7.4}, {"member": "WO2(OMe)2", "note": "In the reference determinant of B2GP-PLYP-D3(BJ), WO2(OMe)2⁺ at the neutral's structure is a mixture of spins (⟨S²⟩ is 0.91, against 0.75 for a pure doublet), which makes B2GP-PLYP-D3(BJ) less sure.", "ωB97M-V": 10.7, "PBE0-D3(BJ)": 10.45, "r²SCAN-D4": 10.13, "B2GP-PLYP-D3(BJ)": 10.95, "CCSD(T)": 10.75}], "agreement": {"margin": 0.05, "all methods": {"on_each_member's_sign": {"agree": 3, "disagree": 0}, "on_each_pair's_order": {"agree": 3, "disagree": 0}}, "PBE0-D3(BJ) against ωB97M-V": {"on_each_member's_sign": {"agree": 3, "disagree": 0}, "on_each_pair's_order": {"agree": 3, "disagree": 0}, "mean_difference": -0.307, "mean_absolute_difference_as_percent_of_the_mean_size": 3.7, "mean_absolute_difference_in_changes_between_members_as_percent_of_their_mean_size": 4.9}, "r²SCAN-D4 against ωB97M-V": {"on_each_member's_sign": {"agree": 3, "disagree": 0}, "on_each_pair's_order": {"agree": 3, "disagree": 0}, "mean_difference": -0.543, "mean_absolute_difference_as_percent_of_the_mean_size": 6.5, "mean_absolute_difference_in_changes_between_members_as_percent_of_their_mean_size": 7.2}, "B2GP-PLYP-D3(BJ) against ωB97M-V": {"on_each_member's_sign": {"agree": 3, "disagree": 0}, "on_each_pair's_order": {"agree": 3, "disagree": 0}, "mean_difference": -0.0767, "mean_absolute_difference_as_percent_of_the_mean_size": 2.9, "mean_absolute_difference_in_changes_between_members_as_percent_of_their_mean_size": 12.9}, "CCSD(T) against ωB97M-V": {"on_each_member's_sign": {"agree": 3, "disagree": 0}, "on_each_pair's_order": {"agree": 3, "disagree": 0}, "mean_difference": -0.103, "mean_absolute_difference_as_percent_of_the_mean_size": 1.6, "mean_absolute_difference_in_changes_between_members_as_percent_of_their_mean_size": 7.5}}}, {"quantity": "the adiabatic ionisation energy, in eV", "methods_and_checks": ["Single points in PySCF, in a triple-zeta basis with diffuse functions (quadruple zeta for CCSD(T)), on ωB97X-D3(BJ) structures, with a shared spin–orbit shift and, unless the value is vertical, zero-point energy. A member may never have been made. Each ion has the lowest form that any start reached. Other isomers weren't searched for, and may lie lower. The check that follows covers only the members that are marked as within it. On 23 measured adiabatic ionisation energies of transition metals' compounds (small oxides, carbonyls, Cp compounds and three monofluorides), ωB97M-V is off by a mean of 0.22 eV (2.9%), which passes the limit of 5% that was set beforehand, as do its trends."], "members": [{"member": "W(OMe)2", "note": "The methods disagree on the spin of W(OMe)2: the singlet is lower in r²SCAN-D4, by up to 0.12 eV. The relaxed W(OMe)2 is taken as the triplet in every method.", "ωB97M-V": 6.76, "PBE0-D3(BJ)": 6.34, "r²SCAN-D4": 6.11, "B2GP-PLYP-D3(BJ)": 6.52, "CCSD(T)": 6.52}, {"member": "WO(OMe)2", "ωB97M-V": 7.33, "PBE0-D3(BJ)": 7.12, "r²SCAN-D4": 6.99, "B2GP-PLYP-D3(BJ)": 7.14, "CCSD(T)": 7.27}, {"member": "WO2(OMe)2", "ωB97M-V": 10.04, "PBE0-D3(BJ)": 9.91, "r²SCAN-D4": 9.84, "B2GP-PLYP-D3(BJ)": 10.15, "CCSD(T)": 10.15}], "agreement": {"margin": 0.05, "all methods": {"on_each_member's_sign": {"agree": 3, "disagree": 0}, "on_each_pair's_order": {"agree": 3, "disagree": 0}}, "PBE0-D3(BJ) against ωB97M-V": {"on_each_member's_sign": {"agree": 3, "disagree": 0}, "on_each_pair's_order": {"agree": 3, "disagree": 0}, "mean_difference": -0.253, "mean_absolute_difference_as_percent_of_the_mean_size": 3.1, "mean_absolute_difference_in_changes_between_members_as_percent_of_their_mean_size": 8.8}, "r²SCAN-D4 against ωB97M-V": {"on_each_member's_sign": {"agree": 3, "disagree": 0}, "on_each_pair's_order": {"agree": 3, "disagree": 0}, "mean_difference": -0.397, "mean_absolute_difference_as_percent_of_the_mean_size": 4.9, "mean_absolute_difference_in_changes_between_members_as_percent_of_their_mean_size": 13.7}, "B2GP-PLYP-D3(BJ) against ωB97M-V": {"on_each_member's_sign": {"agree": 3, "disagree": 0}, "on_each_pair's_order": {"agree": 3, "disagree": 0}, "mean_difference": -0.107, "mean_absolute_difference_as_percent_of_the_mean_size": 2.2, "mean_absolute_difference_in_changes_between_members_as_percent_of_their_mean_size": 10.7}, "CCSD(T) against ωB97M-V": {"on_each_member's_sign": {"agree": 3, "disagree": 0}, "on_each_pair's_order": {"agree": 3, "disagree": 0}, "mean_difference": -0.0633, "mean_absolute_difference_as_percent_of_the_mean_size": 1.7, "mean_absolute_difference_in_changes_between_members_as_percent_of_their_mean_size": 10.7}}}, {"quantity": "the adiabatic electron affinity, in eV", "methods_and_checks": ["Single points in PySCF, in a triple-zeta basis with diffuse functions (quadruple zeta for CCSD(T)), on ωB97X-D3(BJ) structures, with a shared spin–orbit shift and, unless the value is vertical, zero-point energy. A member may never have been made. Each ion has the lowest form that any start reached. Other isomers weren't searched for, and may lie lower. The check that follows covers only the members that are marked as within it. On 36 measured adiabatic electron affinities of transition metals' compounds (mostly oxides and carbonyls, with only two halides), ωB97M-V is off by a mean of 0.20 eV (9.8%), which passes the limit of 12% that was set beforehand, as do its trends."], "members": [{"member": "W(OMe)2", "note": "In ωB97M-V the anion lies above the neutral and a free electron, so it's at best metastable. The methods disagree on the spin of W(OMe)2: the singlet is lower in r²SCAN-D4, by up to 0.12 eV. The relaxed W(OMe)2 is taken as the triplet in every method.", "ωB97M-V": -0.01, "PBE0-D3(BJ)": 0.07, "r²SCAN-D4": 0.12, "B2GP-PLYP-D3(BJ)": -0.11, "CCSD(T)": 0.07}, {"member": "WO(OMe)2", "ωB97M-V": 0.49, "PBE0-D3(BJ)": 0.51, "r²SCAN-D4": 0.49, "B2GP-PLYP-D3(BJ)": 0.39, "CCSD(T)": 0.5}, {"member": "WO2(OMe)2", "ωB97M-V": 0.96, "PBE0-D3(BJ)": 0.8, "r²SCAN-D4": 0.73, "B2GP-PLYP-D3(BJ)": 0.66, "CCSD(T)": 0.85}], "agreement": {"margin": 0.05, "all methods": {"on_each_member's_sign": {"agree": 2, "disagree": 1}, "on_each_pair's_order": {"agree": 3, "disagree": 0}}, "PBE0-D3(BJ) against ωB97M-V": {"on_each_member's_sign": {"agree": 2, "disagree": 0, "too_close_to_tell": 1}, "on_each_pair's_order": {"agree": 3, "disagree": 0}, "mean_difference": -0.02, "mean_absolute_difference_as_percent_of_the_mean_size": 17.8, "mean_absolute_difference_in_changes_between_members_as_percent_of_their_mean_size": 24.7}, "r²SCAN-D4 against ωB97M-V": {"on_each_member's_sign": {"agree": 2, "disagree": 0, "too_close_to_tell": 1}, "on_each_pair's_order": {"agree": 3, "disagree": 0}, "mean_difference": -0.0333, "mean_absolute_difference_as_percent_of_the_mean_size": 24.7, "mean_absolute_difference_in_changes_between_members_as_percent_of_their_mean_size": 37.1}, "B2GP-PLYP-D3(BJ) against ωB97M-V": {"on_each_member's_sign": {"agree": 2, "disagree": 0, "too_close_to_tell": 1}, "on_each_pair's_order": {"agree": 3, "disagree": 0}, "mean_difference": -0.167, "mean_absolute_difference_as_percent_of_the_mean_size": 34.2, "mean_absolute_difference_in_changes_between_members_as_percent_of_their_mean_size": 20.6}, "CCSD(T) against ωB97M-V": {"on_each_member's_sign": {"agree": 2, "disagree": 0, "too_close_to_tell": 1}, "on_each_pair's_order": {"agree": 3, "disagree": 0}, "mean_difference": -0.00667, "mean_absolute_difference_as_percent_of_the_mean_size": 13.7, "mean_absolute_difference_in_changes_between_members_as_percent_of_their_mean_size": 19.6}}}, {"quantity": "the peak of the total cross section for ionisation by electrons, in Å²", "methods_and_checks": ["The binary-encounter-Bethe (BEB) model, on PySCF's Hartree–Fock orbitals with its threshold moved to DFT's ionisation energy, or on G₀W₀'s levels from ωB97X-D3(BJ). Both have core potentials beyond Ne. On 1 measured peak cross section of a transition metal's compound, BEB on Hartree–Fock's levels is off by 0.30 Å² (2.0%), but that is too few to judge."], "members": [{"member": "W(OMe)2", "note": "The methods disagree on the spin of W(OMe)2: the singlet is lower in r²SCAN-D4, by up to 0.12 eV. The relaxed W(OMe)2 is taken as the triplet in every method.", "BEB on Hartree–Fock's levels": 13.8, "BEB on G₀W₀'s levels": 16.6}, {"member": "WO(OMe)2", "BEB on Hartree–Fock's levels": 14.3, "BEB on G₀W₀'s levels": 16.6}, {"member": "WO2(OMe)2", "BEB on Hartree–Fock's levels": 14.2, "BEB on G₀W₀'s levels": 16.9}], "agreement": {"BEB on G₀W₀'s levels against BEB on Hartree–Fock's levels": {"on_each_member's_sign": {"agree": 3, "disagree": 0}, "on_each_pair's_order": {"agree": 1, "disagree": 1, "too_close_to_tell": 1}, "mean_difference": 2.6, "mean_absolute_difference_as_percent_of_the_mean_size": 18.4, "mean_absolute_difference_in_changes_between_members_as_percent_of_their_mean_size": 100.0}}}, {"quantity": "the mean static electronic polarisability, in Å³", "methods_and_checks": ["ωB97M-V without its VV10 term, in PySCF, with all electrons in x2c-TZVPPall and diffuse functions. The polarisability is the electronic part alone, from the dipole in small static fields. The check that follows covers only the members that are marked as within it. On 16 measured polarisabilities (of hydrides, halides, three metallocenes and OsO4), ωB97M-V is off by a mean of 0.31 Å³ (3.6%), which passes the limit of 6% that was set beforehand, as do its trends."], "members": [{"member": "W(OMe)2", "note": "The methods disagree on the spin of W(OMe)2: the singlet is lower in r²SCAN-D4, by up to 0.12 eV. The relaxed W(OMe)2 is taken as the triplet in every method.", "ωB97M-V": 14.1}, {"member": "WO(OMe)2", "ωB97M-V": 12.5}, {"member": "WO2(OMe)2", "ωB97M-V": 11.8}]}]}